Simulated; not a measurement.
{"formula": "SrBi2Cu2O4Se2", "space_group": "I4/mmm", "property": "electric field gradients and quadrupole couplings", "method": {"name": "r²SCAN+rVV10", "program": "dft", "known_error": "In our tests on 74 crystals, 83 quadrupole couplings of various elements lay typically 10% from the measured ones, and within 25% four times in five, though small ones can be far off."}, "notes": ["The gradients are for atoms at rest. Vzz is the tensor's principal value of largest size. A coupling is the size of eQVzz/h, for the isotope's tabulated quadrupole moment Q (Stone, IAEA, INDC(NDS)-0833, 2021, and for Bi arXiv:2503.19488). The gradients are calculated with harder PAW data than usual, which can change the gradients at elements other than Bi by about a tenth.", "Spin–orbit coupling is left out, which can move the gradients at and beside Bi. In our tests it moved some heavy elements' by next to nothing, and Bi's in Bi₂Se₃ by over half.", "The remaining notes are on the crystal's structure and ground state.", "r²SCAN binds monovalent Cu in oxides too weakly against divalent Cu and the metal, by about 0.1 eV for each Cu atom in our test against measurement. So it makes Cu₂O unstable against CuO and Cu, though the real one is stable."], "caution": "Some of these results are doubtful; see the notes after them.", "values": {"sites": {"Sr": {"Vzz_1e21_V_per_m2": -9.2, "asymmetry": 0.0, "isotope": "87Sr", "quadrupole_coupling_size_MHz": 67.8, "highest_NQR_line_MHz": 11.3}, "Bi": {"Vzz_1e21_V_per_m2": -25.4, "asymmetry": 0.0, "Vzz_axis": "along c", "isotope": "209Bi", "quadrupole_coupling_size_MHz": 259, "highest_NQR_line_MHz": 43.1}, "Cu": {"Vzz_1e21_V_per_m2": 3.42, "asymmetry": 0.0, "isotope": "63Cu", "quadrupole_coupling_size_MHz": 18.2, "highest_NQR_line_MHz": 9.08}, "O": {"Vzz_1e21_V_per_m2": 8.42, "asymmetry": 0.86, "isotope": "17O", "quadrupole_coupling_size_MHz": 5.21, "highest_NQR_line_MHz": 1.41}, "Se": {"Vzz_1e21_V_per_m2": -13.1, "asymmetry": 0.0}}}, "structure": {"cell": {"a": 3.875, "c": 26.252}, "sites": [["Sr", "2a", 0, 0, 0], ["Bi", "4e", 0, 0, 0.3994], ["Cu", "4d", 0, 0.5, 0.25], ["O", "8g", 0, 0.5, 0.0626], ["Se", "4e", 0, 0, 0.1939]], "relaxed_in": "r²SCAN+rVV10", "starting_structure": "a calculated one from the Alexandria database"}, "ground_state": {"method": "r²SCAN+rVV10", "program": "dft", "energy_above_hull_meV_per_atom": 78, "magnetic_order": "none"}, "notes_on_the_results": {"notes": ["By Löwdin's projections, Bi's p orbital along the axis of Vzz holds 0.75 electrons, and the two across it 0.55 each on average. These counts move charge from anions to cations, so they compare only between sites with like neighbours, and to about 0.03 electron. In our tests an imbalance of under 0.2 electron followed the gradient poorly.", "At Sr, Cu, O and Se, a coarser mesh of k-points may change the gradient by up to a quarter, or by 0.04 × 10²¹ V/m² where it is small.", "Where the asymmetry is near 1, Vzz's sign and axis say little."]}, "run_times": {"this_property": ["r²SCAN+rVV10 single point with electric field gradients (11 atoms, 1,024 k-points, 800 eV cutoff): 30 s on 16 vCPUs (Intel Xeon).", "r²SCAN+rVV10 single point with electric field gradients (11 atoms, 484 k-points, 800 eV cutoff): 2.0 min on 4 vCPUs (Intel Xeon).", "r²SCAN+rVV10 single point (11 atoms, 484 k-points): 56 s on 4 vCPUs (Intel Xeon).", "Together these used 20 vCPU-minutes."]}}